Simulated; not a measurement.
{"formula": "Cu2FeSbO6", "space_group": "P1", "property": "relaxed structure and formation energy", "method": {"name": "r²SCAN+U (U = 3 eV on Cu and 2.5 eV on Fe)", "program": "dft", "known_error": "On oxides, oxysalts and halides of mono- and divalent Cu in our tests, each left out of the fit of its elements' energies, it missed measured formation enthalpies by 0.02 eV per atom on average. Its competing phases and elements may have used one too. Put on one zero, their energies agreed within 0.13 meV per atom in nine of ten, but about one magnetic run in fifty ended in another state."}, "notes": ["A learned potential took the relaxation's first steps, and DFT finished it. No distortion of lower symmetry was looked for, except any that an order of spins or orbitals brings, so the crystal may be unstable against one.", "The values with spin–orbit coupling rest on a further run, with no atom moved and the spins started along c. All the others leave it out.", "The hull is built from a list of measured and predicted phases of these elements, in the same method. Most of those were relaxed by a learned potential and then loosely by DFT, which in a few left the potential's cell as it was.", "The energies of the metals with a U, and of O₂, F₂ and Cl₂, each have a shift that is fitted to measured formation enthalpies.", "A label such as Cu1 counts that element's sites, in the structure's order.", "The formation energy is relative to Cu's fitted energy, Fe's fitted energy, rhombohedral Sb and O₂'s fitted energy.", "Its gap is called direct or indirect in the zone of the magnetic cell, which is twice as large as the crystal's primitive cell and folds its bands.", "In our tests on ten oxides and oxychlorides of divalent Cu, the gap in r²SCAN with a U missed measured ones by 0.4 eV on average, and was from 1.0 too narrow to 0.4 too wide.", "r²SCAN+U can choose the wrong magnetic order, or give one to a crystal that really has none.", "Where Cu is beyond divalent, the gap and the moments can be false: r²SCAN with a U gave both to LaCuO₃, whose films are paramagnetic metals (Wang et al., arXiv:2504.07369, 2025).", "With a U, an order of the d orbitals can distort a crystal far more than it really does."], "caution": "Some of these results are doubtful; see the notes after them.", "structure": {"cell": {"a": 5.099, "b": 5.175, "c": 5.405, "alpha": 64.25, "beta": 62.3, "gamma": 60.76}, "sites": [["Cu", "1a", 0, 0, 0], ["Cu", "1a", 0.492, 0.4913, 0.5184], ["Fe", "1a", 0.2102, 0.2057, 0.3814], ["Sb", "1a", 0.6994, 0.6981, 0.9014], ["O", "1a", 0.0824, 0.8079, 0.6915], ["O", "1a", 0.3255, 0.5752, 0.2107], ["O", "1a", 0.4021, 0.0654, 0.7125], ["O", "1a", 0.6008, 0.9377, 0.1664], ["O", "1a", 0.7953, 0.4406, 0.6704], ["O", "1a", 0.9174, 0.3169, 0.1789]], "relaxed_in": "r²SCAN+U (U = 3 eV on Cu and 2.5 eV on Fe)", "before_relaxation": {"source": "a calculated one from the Alexandria database", "space_group": "R3", "cell": {"a": 5.196, "c": 14.004}, "sites": [["Cu", "3a", 0, 0, 0], ["Cu", "3a", 0, 0, 0.4942], ["Fe", "3a", 0, 0, 0.2047], ["Sb", "3a", 0, 0, 0.6992], ["O", "9b", 0.0375, 0.3536, 0.7691], ["O", "9b", 0.0371, 0.6778, 0.2712]]}}, "values": {"formation_energy_eV_per_atom": -1.269, "energy_above_hull_meV_per_atom": 73, "band_gap_eV": 1.72, "gap_is_direct": false, "least_direct_gap_eV": 1.8, "density_g_per_cm3": 6.27, "volume_Å3_per_atom": 10.62, "magnetic_order": "antiferromagnetic", "kind_of_order_is_decided_in_this_method": true, "net_moment_μB_per_formula_unit": 0.0, "formation_energy_with_spin_orbit_eV_per_atom": -1.265, "band_gap_with_spin_orbit_eV": 1.71, "dimensions_of_bonding": 3, "is_polar": true, "nearest_neighbours_Å": {"Cu–O": 1.93, "Fe–O": 1.95, "Sb–O": 1.95}, "neighbours": {"Cu1 and Cu2": "6 O at 1.93 to 2.39 Å [CuO₆ octahedron, uneven bonds, angles 75 to 107°]", "Fe": "6 O at 1.95 to 2.18 Å [FeO₆ octahedron, uneven bonds, angles 75 to 102°]", "Sb": "6 O at 1.95 to 2.05 Å [SbO₆ octahedron, angles 79 to 100°]", "O1, O2, O3 and O6": "1 Sb at 1.97 to 2.05 Å, 2 Cu at 2.00 to 2.21 Å and 1 Fe at 1.97 to 2.18 Å", "O4 and O5": "2 Cu (1 at 1.93 and 1 at 2.31 to 2.39 Å), 1 Fe at 1.95 to 2.11 Å and 1 Sb at 1.95 to 2.03 Å"}, "shortest_distances_of_other_pairs_Å": {"Cu–Sb": 2.85, "Cu–Fe": 2.85, "Fe–Sb": 3.65, "Cu–Cu": 3.67}, "lowest_mixture_of_other_formulas": [{"formula": "FeSbO4", "space_group": "I4_1md", "share_of_atoms": 0.6, "formation_energy_eV_per_atom": -1.694, "structure_is_from": "the Materials Project"}, {"formula": "CuO", "space_group": "C2/c", "share_of_atoms": 0.4, "formation_energy_eV_per_atom": -0.813, "structure_is_from": "the Materials Project"}], "energy_above_that_mixture_meV_per_atom": 73}, "notes_on_the_results": {"notes": ["The crystal's relaxation began in space group R3 with 10 atoms in the primitive cell, and didn't keep that symmetry.", "Through its 6 O, Cu1 shares a face with 1 Fe, edges with 3 Sb, and corners with 6 Cu (Cu–O–Cu 124 to 131°) and 3 Fe. Through its 6 O, Cu2 shares a face with 1 Sb, edges with 3 Fe, and corners with 6 Cu (Cu–O–Cu 124 to 131°) and 3 Sb. Through its 6 O, Fe shares a face with 1 Cu, edges with 3 Cu, and corners with 3 Cu and 6 Sb. Through its 6 O, Sb shares a face with 1 Cu, edges with 3 Cu, and corners with 3 Cu and 6 Fe.", "No other structure of this formula was found to lie lower.", "Occupations of the d shells' natural orbitals, out of 1 for each spin, with U = 3 eV on Cu and 2.5 eV on Fe: Cu1, majority 1.00 × 3, 0.99 × 2 and minority 1.00 × 3, 0.99, 0.33; Cu2, majority 1.00 × 3, 0.99 × 2 and minority 1.00 × 3, 0.99, 0.32; Fe, majority 1.00 × 3, 0.99 × 2 and minority 0.25, 0.24, 0.10, 0.09, 0.08.", "The electrons with a U may settle in several states, and this is the lowest that a search found in this cell. The orbitals with a U have less symmetry than the starting structure, and the atoms were free to follow."]}, "run_times": {"relaxation_and_ground_state": ["The learned potential PET-OMat, first guess at the structure, which DFT may not use (10 atoms): 12 s on 4 vCPUs (AMD EPYC).", "r²SCAN+U single point (10 atoms, 98 k-points, spin-polarised): 29 s on 4 vCPUs (AMD EPYC).", "r²SCAN+U search for the lowest filling of the orbitals, 3 runs (spin-polarised, light settings): from 39 s (20 atoms, 18 k-points) to 3.4 min (10 atoms, 3×3×3 k-mesh) on 4 vCPUs, summing to 4.7 min.", "r²SCAN+U single point, 19 runs: from 20 s (10 atoms, 100 k-points, light settings) to 2.0 min (10 atoms, 98 k-points, spin-polarised) on 4 vCPUs, summing to 13 min.", "r²SCAN+U single point, 20 runs (spin-polarised): from 11 s (20 atoms, 45 k-points, light settings) to 64 s (20 atoms, 196 k-points) on 16 vCPUs (AMD EPYC), summing to 7.2 min.", "r²SCAN+U relaxation, 4 runs (spin-polarised): from 42 s (10 atoms, 6×6×6 k-mesh, 8 steps) to 79 s (10 atoms, 210 k-points, 14 steps) on 16 vCPUs (AMD EPYC), summing to 3.8 min.", "r²SCAN+U single point with band energies, 4 runs (20 atoms, spin-polarised): from 15 s (32 k-points, bands at 12 k-points) to 71 s (196 k-points, bands at 133 k-points) on 16 vCPUs (AMD EPYC), summing to 2.9 min.", "r²SCAN+U+SOC single point with band energies (20 atoms, 32 k-points, bands at 12 k-points): 2.7 min on 16 vCPUs (AMD EPYC).", "Together these used 5.6 vCPU-hours."]}}